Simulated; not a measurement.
{"material": "amorphous Si₀.₆B₀.₄O₁.₈ on monolayer WS₂", "family": "amorphous insulators on monolayer channels", "design": {"channel": "WS2", "host": "Si", "guest": "B", "share": 0.4, "nitrogen": 0}, "what": "one cell of amorphous Si₀.₆B₀.₄O₁.₈", "formula": "B18O81Si27", "method": "Quenched from the melt with the learned potential PET-MAD, which also gave the vibrations, and relaxed with its cell in r²SCAN (our DFT code). The gap with vibrations is from one snapshot, so its difference from the gap at rest is noisy. A gap is at Γ. It passes over one filled level for every 20 anions, and up to as many empty ones that are spread over fewer than ten atoms. The optical permittivity is from r²SCAN in VASP.", "check_against_measurements": {"summary": "This method failed its check, against 20 barriers for holes by photoemission on MoS₂ and WS₂ of one or more layers. A change of insulator was 1.31 eV off (root mean square), where 0.5 was allowed and predicting no change gives 1.28. The values were 1.0 eV off, and the worst, one each of TiO₂ and ZnO, 2.5 eV. Three changes of channel on silica were 0.95 eV off, against 0.57. Six conduction edges by internal photoemission were from 0.4 eV too low to 1.4 eV too high. These figures are from before hydrogen was tethered to the anions in the melt. The channel's gap, which the barrier for electrons subtracts, is unchecked, as are the density, the permittivity and the bonds.", "properties": {}}, "caveats": ["By our own rule, a cell is partly crystallised if its cations' strongest Bragg peak is over half a perfect crystal's. Glassy ones have 0.15 to 0.4 of it, and some lie between.", "The hybrid's gaps of these glasses can miss those of real films by about 2 eV either way. Silica's is 9.9 eV against a measured 8.9 (Afanas'ev and Stesmans, 2000)."], "quench_ps": 13.8, "partly_crystallised": false, "density_g_cm3": 2.015, "optical_permittivity_zz": 2.057, "gap_ev": {"r2scan": 6.297, "hse06": 7.406, "dielectric_dependent_pbe0": 10.596, "dielectric_dependent_pbe0_with_vibrations": 10.276}, "cations": {"B": {"anions_around": 2.889, "median_bond_angstrom": 1.366}, "Si": {"anions_around": 4.0, "median_bond_angstrom": 1.621}}, "largest_force_left_ev_angstrom": 0.062, "structure_from_learned_potential": {"lattice_angstrom": [[12.288, 0.0, 0.0], [0.0, 12.288, 0.0], [0.0, 0.0, 12.288]], "sites_fractional": [["Si", 0.4021, 0.4362, 0.2252], ["O", 0.598, 0.0509, 0.2568], ["O", 0.473, 0.5676, 0.536], ["O", 0.9905, 0.3779, 0.8754], ["O", 0.1663, 0.3844, 0.7645], ["Si", 0.5574, 0.8896, 0.5174], ["O", 0.0885, 0.0632, 0.6259], ["Si", 0.8835, 0.4462, 0.5775], ["O", 0.8109, 0.1145, 0.5509], ["B", 0.8696, 0.0867, 0.8613], ["Si", 0.5902, 0.7498, 0.3199], ["O", 0.2597, 0.0827, 0.7128], ["O", 0.8962, 0.3074, 0.0538], ["B", 0.7134, 0.2393, 0.3633], ["O", 0.6336, 0.392, 0.6518], ["B", 0.5095, 0.6665, 0.9358], ["Si", 0.0766, 0.1896, 0.5948], ["O", 0.3217, 0.5078, 0.705], ["B", 0.0139, 0.9919, 0.2126], ["B", 0.6435, 0.2903, 0.6963], ["B", 0.5009, 0.0684, 0.9737], ["B", 0.3705, 0.3176, 0.9522], ["O", 0.9644, 0.676, 0.0193], ["O", 0.8284, 0.8282, 0.2271], ["Si", 0.9567, 0.4106, 0.9997], ["O", 0.5745, 0.7738, 0.5802], ["O", 0.5776, 0.8596, 0.3912], ["B", 0.6165, 0.0308, 0.1492], ["Si", 0.3021, 0.1818, 0.6329], ["O", 0.4576, 0.0507, 0.386], ["B", 0.3612, 0.2234, 0.2455], ["O", 0.3831, 0.4931, 0.3446], ["O", 0.713, 0.7046, 0.337], ["O", 0.1788, 0.7665, 0.3937], ["O", 0.5395, 0.0618, 0.0772], ["O", 0.1976, 0.2338, 0.5692], ["O", 0.2799, 0.1512, 0.2586], ["Si", 0.3009, 0.6375, 0.69], ["B", 0.5082, 0.1008, 0.3013], ["O", 0.2416, 0.6935, 0.7944], ["O", 0.8663, 0.5061, 0.987], ["O", 0.1063, 0.5717, 0.4251], ["O", 0.3593, 0.507, 0.1238], ["Si", 0.8727, 0.2155, 0.4919], ["Si", 0.4884, 0.538, 0.4101], ["O", 0.0606, 0.4537, 0.0701], ["O", 0.2643, 0.855, 0.9456], ["O", 0.6471, 0.179, 0.4315], ["O", 0.7822, 0.515, 0.6247], ["O", 0.819, 0.6828, 0.9084], ["O", 0.3464, 0.3926, 0.8812], ["O", 0.5589, 0.1192, 0.8936], ["B", 0.1637, 0.0265, 0.6997], ["Si", 0.9988, 0.9161, 0.7616], ["O", 0.9073, 0.1521, 0.9437], ["O", 0.6378, 0.9904, 0.5521], ["O", 0.0328, 0.7281, 0.5468], ["O", 0.9408, 0.8874, 0.6462], ["O", 0.616, 0.5854, 0.682], ["O", 0.8244, 0.2305, 0.3706], ["O", 0.4678, 0.1943, 0.2567], ["O", 0.0214, 0.2481, 0.7], ["Si", 0.2904, 0.7312, 0.9107], ["Si", 0.6763, 0.1759, 0.8825], ["Si", 0.8252, 0.9212, 0.1354], ["O", 0.3854, 0.1328, 0.5448], ["Si", 0.2161, 0.046, 0.223], ["O", 0.4366, 0.9433, 0.5403], ["O", 0.0023, 0.1998, 0.4878], ["B", 0.0794, 0.5058, 0.1678], ["O", 0.6284, 0.1945, 0.6392], ["O", 0.3519, 0.708, 0.1815], ["O", 0.0532, 0.9214, 0.4614], ["O", 0.5135, 0.6543, 0.3599], ["O", 0.0113, 0.4845, 0.2542], ["O", 0.0438, 0.8902, 0.2543], ["O", 0.0875, 0.0746, 0.2121], ["O", 0.7629, 0.0897, 0.8292], ["O", 0.1665, 0.5755, 0.1829], ["Si", 0.6783, 0.1155, 0.546], ["Si", 0.525, 0.6568, 0.6202], ["Si", 0.9896, 0.5506, 0.3666], ["Si", 0.037, 0.3681, 0.7539], ["O", 0.8621, 0.8238, 0.4483], ["O", 0.982, 0.4524, 0.6672], ["O", 0.6722, 0.31, 0.2899], ["B", 0.4367, 0.7797, 0.1601], ["Si", 0.2795, 0.6119, 0.1241], ["O", 0.4197, 0.8664, 0.0945], ["B", 0.6769, 0.4954, 0.6553], ["O", 0.3921, 0.2465, 0.018], ["O", 0.234, 0.6594, 0.579], ["B", 0.8796, 0.6133, 0.9733], ["O", 0.9177, 0.4865, 0.457], ["O", 0.1315, 0.9368, 0.7559], ["O", 0.3509, 0.2854, 0.6999], ["B", 0.5966, 0.3894, 0.2989], ["Si", 0.9683, 0.8423, 0.5265], ["O", 0.9425, 0.0225, 0.811], ["B", 0.4226, 0.043, 0.4901], ["O", 0.7328, 0.2196, 0.9949], ["O", 0.255, 0.9987, 0.107], ["Si", 0.909, 0.7759, 0.9464], ["O", 0.5414, 0.7741, 0.1999], ["O", 0.709, 0.9781, 0.1171], ["O", 0.5317, 0.4143, 0.2121], ["O", 0.4244, 0.7237, 0.9079], ["Si", 0.3345, 0.9365, 0.0234], ["O", 0.2288, 0.9602, 0.3246], ["O", 0.3308, 0.3273, 0.2283], ["O", 0.4049, 0.0181, 0.9476], ["Si", 0.1417, 0.6808, 0.4884], ["O", 0.8618, 0.8751, 0.0169], ["O", 0.4199, 0.693, 0.6896], ["Si", 0.2956, 0.3918, 0.7572], ["B", 0.8444, 0.2254, 0.0003], ["O", 0.9832, 0.8182, 0.8478], ["O", 0.9141, 0.012, 0.1706], ["O", 0.5897, 0.6162, 0.9647], ["Si", 0.8348, 0.7557, 0.3365], ["O", 0.5857, 0.4478, 0.3947], ["O", 0.9252, 0.6605, 0.3307], ["O", 0.2489, 0.6461, 0.001], ["O", 0.8437, 0.3214, 0.5652], ["O", 0.6634, 0.2828, 0.8053], ["Si", 0.1279, 0.8829, 0.3588]]}, "structure_after_r2scan": {"lattice_angstrom": [[12.467, 0.127, -0.224], [0.127, 12.222, -0.086], [-0.224, -0.086, 12.168]], "sites_fractional": [["Si", 0.3972, 0.4273, 0.2306], ["O", 0.5768, 0.0325, 0.2778], ["O", 0.5138, 0.5833, 0.5187], ["O", 0.991, 0.3964, 0.8683], ["O", 0.1631, 0.4148, 0.756], ["Si", 0.5661, 0.8791, 0.5483], ["O", 0.0836, 0.0686, 0.6408], ["Si", 0.8772, 0.4516, 0.5644], ["O", 0.8212, 0.1129, 0.5564], ["B", 0.8649, 0.0988, 0.8636], ["Si", 0.5871, 0.7495, 0.3325], ["O", 0.2541, 0.0779, 0.7316], ["O", 0.9006, 0.3287, 0.0497], ["B", 0.7123, 0.2171, 0.3593], ["O", 0.6478, 0.3764, 0.6485], ["B", 0.4959, 0.5866, 0.9357], ["Si", 0.0782, 0.1922, 0.598], ["O", 0.333, 0.4937, 0.6764], ["B", 0.0114, 0.9962, 0.1969], ["B", 0.6459, 0.2784, 0.7004], ["B", 0.4977, 0.07, 0.9868], ["B", 0.3783, 0.3519, 0.9537], ["O", 0.9477, 0.6995, 0.0147], ["O", 0.8287, 0.8334, 0.2117], ["Si", 0.9569, 0.4294, 0.9924], ["O", 0.5999, 0.772, 0.6217], ["O", 0.5368, 0.8226, 0.43], ["B", 0.5995, 0.032, 0.1689], ["Si", 0.298, 0.1755, 0.6544], ["O", 0.4626, 0.0372, 0.4244], ["B", 0.3536, 0.2139, 0.2445], ["O", 0.399, 0.4965, 0.3474], ["O", 0.7146, 0.7562, 0.3542], ["O", 0.1803, 0.772, 0.3806], ["O", 0.52, 0.064, 0.0972], ["O", 0.2002, 0.2242, 0.5752], ["O", 0.2851, 0.1414, 0.1973], ["Si", 0.3119, 0.6257, 0.6723], ["B", 0.4956, 0.086, 0.332], ["O", 0.2537, 0.6637, 0.7845], ["O", 0.8634, 0.5231, 0.9788], ["O", 0.0981, 0.5802, 0.4218], ["O", 0.3483, 0.5031, 0.1321], ["Si", 0.8754, 0.2108, 0.4892], ["Si", 0.5166, 0.5291, 0.3987], ["O", 0.0607, 0.475, 0.0622], ["O", 0.2964, 0.8388, 0.9054], ["O", 0.6534, 0.1634, 0.4347], ["O", 0.7712, 0.5151, 0.6078], ["O", 0.798, 0.6983, 0.9056], ["O", 0.339, 0.4236, 0.8827], ["O", 0.5626, 0.121, 0.9179], ["B", 0.1568, 0.0284, 0.7175], ["Si", 0.9892, 0.9292, 0.7611], ["O", 0.9076, 0.1715, 0.9392], ["O", 0.6571, 0.9751, 0.5518], ["O", 0.0469, 0.7481, 0.5402], ["O", 0.9473, 0.904, 0.6363], ["O", 0.6151, 0.5652, 0.7], ["O", 0.8225, 0.2129, 0.3658], ["O", 0.4476, 0.1808, 0.2954], ["O", 0.0288, 0.2641, 0.6974], ["Si", 0.3058, 0.7074, 0.9], ["Si", 0.6733, 0.1801, 0.8984], ["Si", 0.8139, 0.937, 0.1329], ["O", 0.39, 0.129, 0.578], ["Si", 0.216, 0.0349, 0.1862], ["O", 0.4588, 0.9453, 0.5903], ["O", 0.004, 0.1966, 0.4872], ["B", 0.0773, 0.5242, 0.1635], ["O", 0.6381, 0.1789, 0.6451], ["O", 0.3539, 0.7091, 0.1889], ["O", 0.0762, 0.9393, 0.4582], ["O", 0.5653, 0.6208, 0.3238], ["O", 0.0064, 0.5029, 0.2441], ["O", 0.0394, 0.8993, 0.2508], ["O", 0.0892, 0.0676, 0.1725], ["O", 0.7566, 0.0907, 0.8447], ["O", 0.164, 0.5915, 0.1842], ["Si", 0.6909, 0.1031, 0.5502], ["Si", 0.5431, 0.6531, 0.63], ["Si", 0.9816, 0.5619, 0.361], ["Si", 0.037, 0.3875, 0.7471], ["O", 0.8841, 0.8574, 0.4322], ["O", 0.9731, 0.4658, 0.6586], ["O", 0.662, 0.2758, 0.2783], ["B", 0.4339, 0.7809, 0.1635], ["Si", 0.2777, 0.6162, 0.1285], ["O", 0.4235, 0.8473, 0.0754], ["B", 0.6783, 0.4834, 0.655], ["O", 0.4067, 0.2794, 0.0167], ["O", 0.2432, 0.6605, 0.5634], ["B", 0.8675, 0.6314, 0.9687], ["O", 0.9121, 0.4932, 0.4454], ["O", 0.121, 0.9416, 0.7738], ["O", 0.3374, 0.2802, 0.7268], ["B", 0.5916, 0.3605, 0.2928], ["Si", 0.9865, 0.8654, 0.518], ["O", 0.9343, 0.0397, 0.804], ["B", 0.4339, 0.038, 0.5309], ["O", 0.7383, 0.2329, 0.0048], ["O", 0.2475, 0.9661, 0.0773], ["Si", 0.8846, 0.7952, 0.9399], ["O", 0.5295, 0.7938, 0.2202], ["O", 0.6983, 0.9967, 0.1352], ["O", 0.5205, 0.3897, 0.2097], ["O", 0.4344, 0.6704, 0.9085], ["Si", 0.3425, 0.9214, 0.0006], ["O", 0.2305, 0.9641, 0.3002], ["O", 0.324, 0.3216, 0.2422], ["O", 0.4084, 0.0177, 0.9453], ["Si", 0.1457, 0.6895, 0.4776], ["O", 0.8356, 0.8975, 0.0069], ["O", 0.4271, 0.6831, 0.6783], ["Si", 0.291, 0.4014, 0.7562], ["B", 0.8475, 0.2436, 0.0006], ["O", 0.9555, 0.832, 0.8404], ["O", 0.908, 0.0219, 0.1667], ["O", 0.5524, 0.5085, 0.9631], ["Si", 0.8376, 0.7803, 0.3323], ["O", 0.5933, 0.419, 0.3914], ["O", 0.9142, 0.6725, 0.3313], ["O", 0.2512, 0.6514, 0.0024], ["O", 0.8475, 0.3242, 0.5519], ["O", 0.6513, 0.2789, 0.8122], ["Si", 0.1344, 0.8929, 0.348]]}, "run_times": ["r²SCAN and HSE06 on the channel in our DFT code, 2 runs (3 to 12 atoms): 22 to 28 s each on 16 vCPUs (AMD EPYC, Intel Xeon).", "melt, quench and vibrations of the glass with PET-MAD, 6 runs (126 atoms): 2,717 to 3,313 s each on 4 vCPUs (AMD EPYC).", "r²SCAN relaxation of the glass in our DFT code, 6 runs (126 atoms): 132 to 753 s each on 16 vCPUs (AMD EPYC, Intel Xeon).", "levels of the glass in our DFT code, once with HSE06 and twice with dielectric-dependent PBE0, 6 runs (126 atoms): 256 to 640 s each on 16 vCPUs (AMD EPYC, Intel Xeon).", "melt and quench of the film with PET-MAD, 16 runs (152 atoms): 2,325 to 2,898 s each on 4 vCPUs (AMD EPYC).", "relaxation of the sheet on the film with PET-MAD and D3, 16 runs (188 atoms): 467 to 766 s each on 4 vCPUs (AMD EPYC).", "r²SCAN+rVV10 relaxation of the stack in our DFT code, 16 runs (188 atoms): 66 to 157 s each on 16 vCPUs (AMD EPYC, Intel Xeon)."]}